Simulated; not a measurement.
{"material": "amorphous SiO₂/largely crystalline HfO₂ with an oxide layer of 75% Ti and 25% Tc", "family": "dipole layers between amorphous silica and largely crystalline hafnia", "design": {"dopant": "Tc", "codopant": "Ti", "share": 75}, "added_cations_1e14_per_cm2": {"Tc": 1.81, "Ti": 5.44}, "method": "Learned potentials made this structure. NEP89 quenched the two films, and PET-MAD relaxed them, and then, with every mass set to 25 u, melted the middle of the stack at 5000 K, held it at 3200 K for 4.5 ps, cooled it to 1400 K in 9 ps and then to 100 K, and relaxed it. r²SCAN at 500 eV (PAW, Γ point, dipole correction) then relaxed it for up to 12 steps, towards 0.12 eV/Å. Atoms tagged 0 stayed where the potentials put them, and those tagged 2 moved as one body. The undoped stacks' and crystalline oxides' values were calculated beforehand in the DFT code, with the same PAW files. A threshold shift is the vacuum step of a blank, which is the same stack with a layer of HfO₂, less this stack's. In trials with Tc alone, no chain of bonds joined the silica to the hafnia in 8 of 11 cells. The shift of such a cell is that of two separate faces with the oxide between them, and not of a bonded gate stack.", "check_against_measurements": "This method missed its check: for six elements, differences between mean shifts were 0.32 V off, where 0.25 was allowed and predicting no change gives 0.44. That supports a large change's direction, and not its size. The other quantities are unchecked. No measured shift was compared for Tc. Measured with Ti alone, in other stacks: about +0.25 V for 1 nm of its oxide (Maeng et al., Applied Physics Letters 96, 082905, 2010).", "limits": "There is no silicon channel, gate metal or fixed charge, and the layer was put at the interface by hand. The potentials have no explicit long-range electrostatics. PET-MAD's energies favour large dipoles more than r²SCAN's do, so it probably exaggerates differences between layers. The slab's free faces can set its gap. The melt's height is fixed by an assumed volume for each oxide, which the added thickness mostly repeats.", "note": "This is one small glass. Its step scatters from glass to glass by 0.6 to 1.2 V, depending on the layer, so only the mean of many is a prediction. A state's shares are as the DFT code divides it among the atoms, and another division would give other shares.", "zero_of_the_shifts": "The blank only adds HfO₂ to HfO₂, which should shift nothing, yet its vacuum step lies 0.26 ± 0.05 V from that of the stack with no layer, for an unknown cause. So the zero of these shifts is unsure by about that much, and those from the blank were mostly more negative than the measured ones.", "threshold_shift_of_all_cells_V": {"mean": -0.349, "standard_error": 0.079, "cells": 114, "mean_from_the_stack_with_no_layer": -0.101}, "r2SCAN": {"vacuum_step_hafnia_less_silica_eV": -0.991, "slab_gap_eV": 1.243, "highest_filled_state_shares": {"O": 0.95, "Si": 0.0, "Hf": 0.05, "Ti": 0.0, "Tc": 0.0}, "lowest_empty_state_shares": {"O": 0.49, "Si": 0.01, "Hf": 0.02, "Ti": 0.0, "Tc": 0.48}, "threshold_shift_V": 0.257, "largest_force_left_eV_per_angstrom": 0.11, "dopants": {"Tc": {"effective_coordination_number": 4.06, "oxygen_bond_angstrom": 1.739, "share_of_its_oxygens_on_Si": 0.11, "share_of_its_oxygens_on_Hf": 0.56}, "Ti": {"effective_coordination_number": 4.39, "oxygen_bond_angstrom": 1.878, "share_of_its_oxygens_on_Si": 0.25, "share_of_its_oxygens_on_Hf": 0.54}}, "Si_O_Si_bridges": 44, "oxygens_on_one_Si": 8, "O_O_bonds": 0}, "structure_from_the_learned_potentials": {"cell_angstrom": [10.5, 10.5, 30.0], "elements": "O O Si O O O O O O O Si O O O Si Si O O Si Si O O Si Si O O Si O Si Si O Si Si Si Si Si O Si Si O Si O Si O O O O O Si O O O O O O Si O O O O O O O Si O O Si O O O O O O Hf Hf Hf O O O Hf O O O O O Hf O O O Hf Hf Hf O O O Hf O O O O O Hf O O O O O O O Hf O O O O Hf O Hf O O Hf Hf O O O Hf O O O O O Hf O Hf Hf Hf Hf O Hf O O O Hf O Hf O O O Ti O Tc O Ti Ti Ti O O O O O Ti Ti O O O O O O Tc O O O", "tags": "101000101101001011110110100000111000111111111010111100001000001000010111221122212111221111121222212112122121221211111212211122222221111211122221111111111111111111111111111", "positions_angstrom": [[8.379, 8.47, 10.281], [10.096, 2.97, 6.285], [0.973, 9.902, 11.59], [10.276, 7.886, 8.408], [8.275, 9.634, 7.765], [0.673, 5.413, 7.526], [6.127, 7.471, 11.25], [6.567, 9.819, 5.62], [1.194, 6.298, 9.951], [7.255, 0.761, 11.712], [7.968, 6.648, 6.634], [5.596, 4.902, 11.135], [10.433, 0.871, 7.829], [6.603, 4.826, 8.626], [5.031, 6.349, 11.573], [10.237, 1.318, 6.275], [8.015, 5.76, 10.629], [0.531, 1.25, 15.405], [8.138, 2.065, 11.442], [2.432, 5.509, 10.622], [8.426, 7.992, 5.778], [2.772, 2.558, 11.531], [6.057, 0.172, 12.647], [3.906, 7.888, 8.184], [10.381, 8.928, 12.241], [9.047, 0.356, 5.65], [1.273, 0.52, 8.66], [5.052, 3.951, 6.804], [8.095, 9.594, 6.152], [8.754, 8.41, 8.716], [7.34, 3.147, 10.537], [3.672, 9.884, 10.65], [3.049, 2.516, 9.896], [2.573, 0.771, 6.12], [4.541, 2.48, 7.255], [5.128, 10.182, 6.285], [0.89, 0.673, 12.63], [1.39, 1.394, 14.0], [7.763, 7.268, 11.21], [6.62, 9.41, 13.494], [6.916, 4.643, 10.196], [3.063, 0.71, 9.895], [1.611, 3.527, 12.173], [2.834, 4.224, 9.716], [2.111, 5.066, 12.162], [2.347, 10.496, 7.556], [8.577, 2.71, 12.851], [4.578, 6.407, 8.035], [10.38, 2.795, 9.845], [0.367, 3.636, 11.113], [3.641, 6.574, 10.83], [9.397, 1.674, 10.456], [7.896, 7.128, 8.203], [5.435, 1.147, 6.967], [3.135, 2.264, 6.459], [9.962, 4.317, 7.247], [6.021, 4.48, 18.318], [4.354, 2.448, 8.862], [2.32, 7.533, 7.945], [6.473, 6.124, 6.277], [8.878, 5.3, 6.524], [1.109, 0.936, 5.44], [4.053, 8.759, 9.547], [0.96, 6.769, 8.42], [9.624, 3.639, 8.694], [4.681, 8.892, 7.17], [5.628, 5.337, 7.427], [1.375, 2.182, 9.218], [3.78, 10.468, 5.361], [0.25, 5.514, 16.775], [4.523, 5.438, 15.97], [0.707, 10.182, 9.959], [5.76, 5.59, 22.628], [7.015, 2.088, 24.21], [5.913, 2.097, 20.492], [4.228, 3.634, 17.711], [8.483, 5.592, 22.815], [5.761, 2.088, 22.628], [5.723, 0.339, 24.585], [3.708, 0.06, 19.068], [5.721, 7.344, 24.584], [7.464, 2.11, 18.861], [2.882, 0.97, 14.402], [9.775, 0.886, 20.646], [0.468, 3.84, 24.576], [9.599, 7.34, 23.103], [4.882, 2.729, 16.095], [9.493, 7.141, 20.889], [4.441, 0.516, 20.952], [1.376, 1.587, 17.41], [8.387, 3.797, 14.488], [7.017, 9.086, 24.21], [10.114, 0.494, 17.669], [3.235, 2.091, 22.824], [5.763, 9.085, 22.626], [9.598, 3.84, 23.102], [0.469, 0.339, 24.577], [8.506, 2.511, 16.081], [8.485, 9.089, 22.816], [4.497, 3.737, 21.012], [4.915, 10.255, 11.58], [4.347, 7.343, 23.114], [3.694, 3.813, 13.897], [8.164, 7.338, 24.633], [2.91, 3.84, 24.636], [6.902, 6.777, 20.333], [5.722, 3.842, 24.585], [1.88, 1.236, 19.396], [8.162, 3.84, 24.628], [1.76, 9.089, 24.21], [9.651, 3.795, 21.074], [0.468, 7.34, 24.577], [4.349, 7.182, 20.97], [8.249, 8.937, 19.524], [5.368, 5.39, 20.29], [1.192, 2.979, 13.621], [0.638, 2.436, 20.505], [0.511, 5.584, 22.62], [6.956, 4.025, 20.676], [1.761, 5.588, 24.208], [7.016, 5.59, 24.21], [7.783, 10.402, 16.918], [3.115, 0.682, 17.152], [6.425, 4.258, 14.03], [9.598, 0.341, 23.104], [3.233, 9.092, 22.824], [2.909, 0.341, 24.639], [3.233, 5.592, 22.822], [0.508, 2.088, 22.622], [8.164, 0.339, 24.631], [4.349, 0.341, 23.115], [2.778, 8.752, 19.109], [7.853, 3.818, 17.768], [8.553, 0.449, 19.162], [6.382, 8.882, 20.498], [4.349, 3.842, 23.113], [0.802, 6.596, 19.154], [2.718, 6.98, 19.753], [4.654, 2.069, 18.866], [0.51, 9.085, 22.622], [8.481, 2.089, 22.816], [1.762, 2.09, 24.208], [2.907, 7.34, 24.637], [8.43, 5.334, 20.635], [7.828, 7.791, 15.372], [7.959, 5.036, 16.17], [5.527, 1.25, 13.749], [9.308, 8.499, 13.672], [0.369, 9.228, 19.413], [4.845, 4.893, 14.391], [2.483, 9.312, 11.609], [4.493, 1.026, 15.294], [0.704, 4.563, 18.355], [9.492, 6.309, 15.754], [4.758, 6.286, 13.234], [7.047, 0.337, 20.645], [5.307, 10.009, 15.795], [5.35, 9.352, 18.983], [8.811, 10.17, 14.594], [9.145, 0.719, 16.074], [7.043, 9.366, 15.332], [9.031, 5.079, 18.769], [8.35, 7.288, 12.688], [9.672, 5.187, 14.305], [10.365, 7.696, 14.818], [9.459, 7.634, 17.599], [3.809, 5.616, 18.848], [9.901, 7.9, 19.226], [2.166, 3.516, 17.392], [1.546, 4.212, 19.934], [10.375, 2.896, 18.478]]}, "structure_after_r2SCAN": {"cell_angstrom": [10.5, 10.5, 30.0], "elements": "O O Si O O O O O O O Si O O O Si Si O O Si Si O O Si Si O O Si O Si Si O Si Si Si Si Si O Si Si O Si O Si O O O O O Si O O O O O O Si O O O O O O O Si O O Si O O O O O O Hf Hf Hf O O O Hf O O O O O Hf O O O Hf Hf Hf O O O Hf O O O O O Hf O O O O O O O Hf O O O O Hf O Hf O O Hf Hf O O O Hf O O O O O Hf O Hf Hf Hf Hf O Hf O O O Hf O Hf O O O Ti O Tc O Ti Ti Ti O O O O O Ti Ti O O O O O O Tc O O O", "tags": "101000101101001011110110100000111000111111111010111100001000001000010111221122212111221111121222212112122121221211111212211122222221111211122221111111111111111111111111111", "positions_angstrom": [[8.407, 8.426, 10.287], [10.096, 2.97, 6.285], [1.044, 9.832, 11.531], [10.276, 7.886, 8.408], [8.275, 9.634, 7.765], [0.673, 5.413, 7.526], [6.198, 7.396, 11.241], [6.567, 9.819, 5.62], [1.21, 6.3, 9.952], [7.322, 0.637, 11.52], [7.968, 6.648, 6.634], [5.644, 4.841, 11.134], [10.433, 0.871, 7.829], [6.603, 4.826, 8.626], [5.079, 6.298, 11.532], [10.237, 1.318, 6.275], [8.073, 5.684, 10.579], [0.797, 1.078, 15.283], [8.181, 1.965, 11.331], [2.45, 5.504, 10.608], [8.426, 7.992, 5.778], [2.828, 2.572, 11.531], [6.218, 0.042, 12.554], [3.906, 7.888, 8.184], [10.443, 8.856, 12.141], [9.047, 0.356, 5.65], [1.273, 0.52, 8.66], [5.052, 3.951, 6.804], [8.095, 9.594, 6.152], [8.754, 8.41, 8.716], [7.37, 3.081, 10.481], [3.73, 9.853, 10.653], [3.075, 2.498, 9.903], [2.573, 0.771, 6.12], [4.541, 2.48, 7.255], [5.128, 10.182, 6.285], [0.993, 0.62, 12.54], [1.601, 1.315, 13.868], [7.832, 7.183, 11.184], [6.859, 9.299, 13.373], [6.951, 4.585, 10.17], [3.128, 0.703, 9.948], [1.655, 3.527, 12.163], [2.828, 4.21, 9.711], [2.142, 5.065, 12.156], [2.347, 10.496, 7.556], [8.634, 2.551, 12.76], [4.578, 6.407, 8.035], [10.416, 2.798, 9.825], [0.392, 3.603, 11.121], [3.688, 6.538, 10.804], [9.461, 1.629, 10.371], [7.896, 7.128, 8.203], [5.435, 1.147, 6.967], [3.135, 2.264, 6.459], [9.962, 4.317, 7.247], [6.335, 4.3, 18.113], [4.354, 2.448, 8.862], [2.32, 7.533, 7.945], [6.473, 6.124, 6.277], [8.878, 5.3, 6.524], [1.109, 0.936, 5.44], [4.1, 8.738, 9.544], [0.96, 6.769, 8.42], [9.624, 3.639, 8.694], [4.681, 8.892, 7.17], [5.628, 5.337, 7.427], [1.411, 2.163, 9.22], [3.78, 10.468, 5.361], [0.635, 5.357, 16.548], [4.67, 5.239, 15.877], [0.758, 10.138, 9.926], [6.139, 5.381, 22.402], [7.394, 1.879, 23.983], [6.274, 1.902, 20.271], [4.526, 3.461, 17.544], [8.862, 5.383, 22.588], [6.14, 1.88, 22.401], [6.102, 0.13, 24.358], [4.08, -0.115, 18.826], [6.1, 7.136, 24.357], [7.817, 1.938, 18.69], [3.113, 0.917, 14.198], [10.131, 0.668, 20.413], [0.847, 3.632, 24.349], [9.978, 7.132, 22.876], [5.157, 2.611, 15.902], [9.891, 6.96, 20.669], [4.792, 0.31, 20.712], [1.676, 1.394, 17.229], [8.573, 3.692, 14.356], [7.396, 8.878, 23.983], [10.403, 0.303, 17.486], [3.614, 1.882, 22.597], [6.142, 8.876, 22.4], [9.977, 3.631, 22.875], [0.848, 0.131, 24.35], [8.77, 2.391, 15.927], [8.864, 8.88, 22.589], [4.876, 3.54, 20.77], [4.979, 10.127, 11.61], [4.726, 7.134, 22.887], [3.894, 3.674, 13.754], [8.544, 7.13, 24.406], [3.289, 3.632, 24.409], [7.279, 6.577, 20.121], [6.101, 3.634, 24.358], [2.228, 1.027, 19.183], [8.541, 3.632, 24.402], [2.139, 8.88, 23.983], [10.012, 3.585, 20.846], [0.847, 7.131, 24.35], [4.738, 7.026, 20.732], [8.612, 8.707, 19.301], [5.74, 5.202, 20.067], [1.312, 2.911, 13.605], [0.971, 2.214, 20.3], [0.89, 5.376, 22.393], [7.337, 3.851, 20.409], [2.14, 5.379, 23.982], [7.396, 5.382, 23.983], [8.04, 10.294, 16.804], [3.438, 0.546, 16.913], [6.607, 4.25, 13.921], [9.977, 0.132, 22.877], [3.612, 8.884, 22.597], [3.288, 0.132, 24.412], [3.612, 5.383, 22.596], [0.887, 1.879, 22.395], [8.543, 0.13, 24.404], [4.728, 0.132, 22.888], [3.15, 8.573, 18.821], [8.188, 3.661, 17.622], [8.852, 0.24, 18.962], [6.72, 8.66, 20.28], [4.728, 3.634, 22.886], [1.185, 6.433, 18.913], [3.1, 6.834, 19.533], [5.026, 1.863, 18.638], [0.889, 8.877, 22.395], [8.86, 1.881, 22.589], [2.141, 1.881, 23.981], [3.286, 7.132, 24.41], [8.814, 5.15, 20.439], [8.045, 7.711, 15.259], [8.27, 4.924, 16.046], [5.775, 1.149, 13.66], [9.438, 8.349, 13.581], [0.759, 9.028, 19.151], [4.996, 4.789, 14.272], [2.54, 9.228, 11.574], [4.697, 0.906, 15.173], [1.061, 4.359, 18.139], [9.83, 6.121, 15.585], [4.811, 6.229, 13.206], [7.391, 0.117, 20.44], [5.527, 9.886, 15.677], [5.719, 9.159, 18.754], [9.029, 10.064, 14.466], [9.41, 0.596, 15.92], [7.261, 9.282, 15.237], [9.419, 4.916, 18.57], [8.46, 7.121, 12.643], [9.913, 5.012, 14.11], [10.592, 7.546, 14.642], [9.849, 7.451, 17.366], [4.134, 5.437, 18.648], [10.274, 7.704, 19.001], [2.478, 3.312, 17.175], [1.894, 4.001, 19.7], [10.704, 2.706, 18.268]]}, "run_times": ["melt and quench of 2 cells with the learned potential PET-MAD, 64 runs (171 atoms): 2,274 to 5,690 s each on 4 vCPUs (AMD EPYC, Intel Xeon).", "r²SCAN relaxation, 128 runs (171 atoms): 137 to 883 s each on 16 vCPUs (AMD EPYC, Intel Xeon).", "HSE06 single point, 3 runs (171 atoms): 1,009 to 1,162 s each on 16 vCPUs (AMD EPYC)."]}